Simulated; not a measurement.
{"formula": "Pd3Pt", "space_group": "P-6m2", "property": "magnetic ground state among collinear orders", "method": {"name": "r²SCAN", "program": "dft", "known_error": "On metals with no moment on V to Ni or in an f shell in our tests, it told rightly whether a magnet has a net moment or is an antiferromagnet in 4 of 7, gave moments to 7 of 18 that have no magnetic order, and made weak magnets' moments several times too large. Its competing phases and elements may have used any of our builds. Put on one zero, their energies agreed within 0.13 meV per atom in nine of ten, but about one magnetic run in fifty ended in another state."}, "notes": ["The moments are spins alone, and a site's is that within a sphere whose radius is about 0.4 of its atom's shortest bond.", "A label such as Pd1 counts that element's sites, in the structure's order.", "The values with spin–orbit coupling rest on a further run, with no atom moved and the spins started along c. All the others leave it out.", "The magnetic orders were compared without spin–orbit coupling, which is strong on Pt, and can change which is lowest."], "caution": "Some of these results are doubtful; see the notes after them.", "structure": {"cell": {"a": 2.759, "c": 9.146}, "sites": [["Pd", "1a", 0, 0, 0], ["Pd", "2h", "1/3", "2/3", 0.2484], ["Pt", "1f", "2/3", "1/3", 0.5]], "relaxed_in": "r²SCAN", "starting_structure": "a calculated one from the Alexandria database"}, "values": {"magnetic_order": "ferromagnetic", "kind_of_order_is_decided_in_this_method": true, "net_moment_μB_per_formula_unit": 1.67, "magnetisation_T": 0.32, "site_moments_μB": {"Pd1": 0.44, "Pd2": 0.45, "Pt": 0.4}, "spin_polarisation_at_fermi_level_percent": -59, "with_spin_orbit": {"sizes_of_spin_moments_μB": {"Pd": 0.35, "Pt": 0.27}, "net_spin_moment_μB_per_formula_unit": 1.27}, "without_it_on_the_same_k_points": {"sizes_of_spin_moments_μB": {"Pd": 0.44, "Pt": 0.39}, "net_spin_moment_μB_per_formula_unit": 1.62}, "list_of_orders": [{"order": "parallel spins", "energy_meV_per_magnetic_atom": 0}, {"order": "spins opposed in all of the Pd2–Pd2 pairs at 4.60 Å (0.3 μB on Pd and no moment on Pt)", "energy_meV_per_magnetic_atom": 8.8}, {"order": "no moments", "energy_meV_per_magnetic_atom": 12.2}]}, "ground_state": {"method": "r²SCAN", "program": "dft", "energy_above_hull_meV_per_atom": 24}, "notes_on_the_results": {"notes": ["By their coarse meshes of k-points, the list's energies can be several meV off.", "The polarisation is averaged over about 0.1 eV, and is negative since it favours the minority spin.", "The crystal lies 24 meV per atom above another structure of this formula, one built by analogy with a form of LiPd₃, in space group Cmmm.", "DFT often gives a metal weak moments that the real one lacks, so this one's may not be real.", "This is the lowest state found from 11 collinear starts. The list's distances and energies, per Pd or Pt atom, are from rougher runs with fewer k-points, on the structure relaxed from parallel spins. With the two compared states relaxed and with the full k-points, the best other state lies 6.4 meV per Pd or Pt atom higher."]}}